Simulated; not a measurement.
{"formula": "Rb2Pt3Se4", "space_group": "Fmmm", "property": "spin–orbit splittings at the band edges", "method": {"name": "r²SCAN with spin–orbit coupling", "program": "dft", "known_error": "In our tests on 11 semiconductors with no atom heavier than tellurium, r²SCAN's split-off energies were typically 5% under the measured ones (in Carrier and Wei, arXiv:cond-mat/0403409), while its gaps are usually too narrow, and its spin splittings have had only one test against measurement (Sakano et al., arXiv:1205.3005)."}, "notes": ["The bands, and so the gap, were made self-consistent with spin–orbit coupling, with no atom moved.", "The crystal has an inversion, which with time reversal keeps every level twofold, so no band's spins are split.", "Coordinates of k are in the reciprocal axes of the conventional cell.", "The remaining notes are on the crystal's structure and ground state.", "The gap in r²SCAN+rVV10 is typically 20 to 30% too narrow, by our tests."], "values": {"r²SCAN_gap_without_the_coupling_eV": 1.19, "r²SCAN_gap_with_the_coupling_eV": 1.18, "valence_top_at": "zone-boundary point k = (0, 1, 1)", "conduction_bottom_at": "near k = (0.45, 0, 1)", "valence_spin_splitting_meV": 0, "valence_spin_splitting_coefficient_α_eV_Å": 0, "conduction_spin_splitting_meV": 0, "conduction_spin_splitting_coefficient_α_eV_Å": 0}, "structure": {"cell": {"a": 6.506, "b": 11.346, "c": 12.998}, "sites": [["Rb", "8i", 0, 0, 0.3568], ["Pt", "4a", 0, 0, 0], ["Pt", "8e", 0.25, 0.25, 0], ["Se", "16m", 0, 0.166, 0.1227]], "relaxed_in": "r²SCAN+rVV10", "starting_structure": "a calculated one, made by putting other elements into a structure from the Materials Project or the Crystallography Open Database and relaxing it with the learned potential PET-OMat"}, "ground_state": {"method": "r²SCAN+rVV10", "program": "dft", "energy_above_hull_meV_per_atom": 15, "magnetic_order": "none"}, "notes_on_the_results": {"notes": ["Without the coupling, neither edge is a threefold level that lies clear of the other bands, so no split-off energy is given."]}, "run_times": {"this_property": ["r²SCAN single point, 2 runs (9 atoms): 15 s (45 k-points) and 31 s (192 k-points) on 4 vCPUs (Intel Xeon).", "r²SCAN single point with band energies, 3 runs (9 atoms, 45 k-points): from 15 s (bands at 11 k-points) to 34 s (bands at 60 k-points) on 4 vCPUs (Intel Xeon), summing to 67 s.", "r²SCAN+SOC single point with band energies (9 atoms, 45 k-points, with a search for the band edges over many further k-points): 20 s on 16 vCPUs (Intel Xeon).", "Together these used 13 vCPU-minutes."]}}